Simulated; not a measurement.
{"formula": "GaPSe4", "space_group": "I-4", "property": "refractive index and optical absorption", "method": {"name": "r²SCAN+rVV10 by independent particles, moved to HSE06's gap, without excitons, local fields, phonons or spin–orbit coupling", "program": "dft", "known_error": "In our tests on 54 crystals with direct gaps over 1.2 eV, it missed the refractive index measured below the gap by 3% on average, while Abbe numbers were about a quarter too high, and absorption near the edge was often only half the measured."}, "notes": ["The onsets share the error of HSE06's gap. In our tests on 150 semiconductors to which it gave 1 to 4 eV, HSE06 missed the measured gap by 0.3 eV on average, and was up to about 1 eV too narrow in ionic ones.", "Coordinates of k are in the reciprocal axes of the conventional cell.", "The remaining notes are on the crystal's structure and ground state.", "The gap in r²SCAN+rVV10 is typically 20 to 30% too narrow, by our tests."], "caution": "Some of these results are doubtful; see the notes after them.", "structure": {"cell": {"a": 5.757, "c": 9.322}, "sites": [["Ga", "2a", 0, 0, 0], ["P", "2c", 0, 0.5, 0.25], ["Se", "8g", 0.2216, 0.2583, 0.3746]], "relaxed_in": "r²SCAN+rVV10", "starting_structure": "a calculated one from the Open Quantum Materials Database"}, "values": {"refractive_index_at_long_wavelengths": 2.61, "electronic_permittivity": 6.8, "refractive_index_at_589_nm": 2.81, "refractive_index_at_589_nm_by_polarisation": {"across c": 2.83, "along c": 2.77}, "birefringence_at_long_wavelengths": 0.07, "birefringence_at_589_nm": 0.056, "abbe_number": null, "onset_of_direct_absorption_at_1_per_μm_eV": 2.99, "onset_above_band_gap_eV": 0.75, "onset_of_direct_absorption_at_10_per_μm_eV": 3.21, "direct_absorption_at_589_nm_per_μm": 0, "efficiency_of_an_ideal_solar_cell_0.5_μm_thick_by_direct_absorption_percent": 3.8}, "ground_state": {"method": "r²SCAN+rVV10", "program": "dft", "energy_above_hull_meV_per_atom": 0, "magnetic_order": "none"}, "notes_on_the_results": {"notes": ["Every transition is moved up by 0.65 eV, which makes the least direct gap 2.83 eV, as in HSE06. The band gap in HSE06 is 2.24 eV, and without phonons nothing is absorbed between the two.", "The transition across r²SCAN+rVV10's least direct gap, at the zone-boundary point k = (0, 0, 1), is weak: its Kane energy 2|p|²/m is 0.05 eV, as a mean over polarisations (0.07 across c and 0.00 along c). That is summed over the 2 transitions within about 0.03 eV of the lowest. The first transition at that point whose mean Kane energy is 1 eV or more lies 1.54 eV higher.", "Some polarisation reaches 1 per μm at 2.90 eV, and at 3.02 eV all of them do, a spread of 0.12 eV. By axis, it is first reached at 3.02 eV across c and 2.90 eV along c.", "Up to 10 eV, the mean ε₂, smoothed by 0.1 eV, has peaks of 9.0 at 4.1 eV, 11 at 5.5 eV and 7.0 at 7.8 eV.", "The mean index rises by 0.1856 from 656 to 486 nm, for an Abbe number of 9.7, which doesn't count, since with phonons the crystal would absorb some of that light across its indirect gap.", "Sunlight (AM1.5G) offers 10.0 mA/cm² above the band gap of 2.24 eV, of which a film 500 nm thick on a mirror, with no reflection at its front, absorbs 2.2 by direct transitions. With only the radiative loss of a perfect absorber with that gap, a film's efficiency would be 3.8%. With so indirect a gap a real film also absorbs with a phonon's help, as silicon does, and could be far more efficient."]}, "run_times": {"this_property": ["HSE06 single point with band energies (6 atoms, 4×4×4 k-mesh, bands at 2 k-points): 15 s on 16 vCPUs (AMD EPYC).", "r²SCAN+rVV10 single point with independent-particle optics (6 atoms, 5×5×5 k-mesh, 70 bands, k·p interpolation between the k-points): 31 s on 4 vCPUs (AMD EPYC).", "r²SCAN+rVV10 single point with independent-particle optics (6 atoms, 5×5×5 k-mesh, 1 k-point for the optics, 12 empty bands): 27 s on 4 vCPUs (AMD EPYC).", "Together these used 7.9 vCPU-minutes."]}}